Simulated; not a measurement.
{"series": "Ions by the loss of H from AlHBrₙ, in the gas", "what_changes": "the number of Br ligands, n", "about": "These values are gathered from the members' own records, and the series may have further members that aren't given here. A pair of members is compared in the methods that have both. The methods disagree on it if two put it in opposite orders, each by more than any stated margin, and it's otherwise too close to tell if one is within that margin. Signs are counted likewise. A percentage is null where the mean size is within the margin. Agreement between methods doesn't show that they're right.", "quantities": [{"quantity": "the threshold at 0 K of dissociative attachment, with the electron on what is lost, in eV", "methods_and_checks": ["A threshold is the least energy that an electron has to bring for the parts at rest, with no barrier or resonance calculated, and a negative one means that the step gives out energy. Single points in PySCF, in a triple-zeta basis with diffuse functions (quadruple zeta for CCSD(T)), on ωB97X-D3(BJ) structures, with a shared spin–orbit shift and, unless the value is vertical, zero-point energy. A member may never have been made. Each ion has the lowest form that any start reached. Other isomers weren't searched for, and may lie lower. Thresholds of attachment aren't checked against measurements."], "members": [{"member": "e⁻ + AlH → Al + H⁻", "ωB97M-V": 2.35, "PBE0-D3(BJ)": 2.3, "r²SCAN-D4": 2.22, "B2GP-PLYP-D3(BJ)": 2.45, "CCSD(T)": 2.34}, {"member": "e⁻ + AlHBr → AlBr + H⁻", "ωB97M-V": 0.6, "PBE0-D3(BJ)": 0.97, "r²SCAN-D4": 1.08, "B2GP-PLYP-D3(BJ)": 0.97, "CCSD(T)": 0.78}, {"member": "e⁻ + AlHBr2 → AlBr2 + H⁻", "ωB97M-V": 2.77, "PBE0-D3(BJ)": 2.69, "r²SCAN-D4": 2.63, "B2GP-PLYP-D3(BJ)": 2.88, "CCSD(T)": 2.8}], "agreement": {"margin": 0.05, "all methods": {"on_each_member's_sign": {"agree": 3, "disagree": 0}, "on_each_pair's_order": {"agree": 3, "disagree": 0}}, "PBE0-D3(BJ) against ωB97M-V": {"on_each_member's_sign": {"agree": 3, "disagree": 0}, "on_each_pair's_order": {"agree": 3, "disagree": 0}, "mean_difference": 0.08, "mean_absolute_difference_as_percent_of_the_mean_size": 8.7, "mean_absolute_difference_in_changes_between_members_as_percent_of_their_mean_size": 20.7}, "r²SCAN-D4 against ωB97M-V": {"on_each_member's_sign": {"agree": 3, "disagree": 0}, "on_each_pair's_order": {"agree": 3, "disagree": 0}, "mean_difference": 0.07, "mean_absolute_difference_as_percent_of_the_mean_size": 13.1, "mean_absolute_difference_in_changes_between_members_as_percent_of_their_mean_size": 28.6}, "B2GP-PLYP-D3(BJ) against ωB97M-V": {"on_each_member's_sign": {"agree": 3, "disagree": 0}, "on_each_pair's_order": {"agree": 3, "disagree": 0}, "mean_difference": 0.193, "mean_absolute_difference_as_percent_of_the_mean_size": 10.1, "mean_absolute_difference_in_changes_between_members_as_percent_of_their_mean_size": 12.4}, "CCSD(T) against ωB97M-V": {"on_each_member's_sign": {"agree": 3, "disagree": 0}, "on_each_pair's_order": {"agree": 3, "disagree": 0}, "mean_difference": 0.0667, "mean_absolute_difference_as_percent_of_the_mean_size": 3.8, "mean_absolute_difference_in_changes_between_members_as_percent_of_their_mean_size": 8.8}}}, {"quantity": "the threshold at 0 K of dissociative ionisation, in eV", "methods_and_checks": ["A threshold is the least energy that an electron has to bring for the parts at rest, with no barrier or resonance calculated, and a negative one means that the step gives out energy. Single points in PySCF, in a triple-zeta basis with diffuse functions (quadruple zeta for CCSD(T)), on ωB97X-D3(BJ) structures, with a shared spin–orbit shift and, unless the value is vertical, zero-point energy. A member may never have been made. Each ion has the lowest form that any start reached. Other isomers weren't searched for, and may lie lower. The check that follows covers only the members that are marked as within it. On 16 measured thresholds of dissociative ionisation (of halomethanes, three hydrides and three carbonyls), ωB97M-V is off by a mean of 0.25 eV (2.1%), which passes the limit of 3% that was set beforehand, as do its trends."], "members": [{"member": "e⁻ + AlH → Al⁺ + H + 2 e⁻", "ωB97M-V": 8.77, "PBE0-D3(BJ)": 8.97, "r²SCAN-D4": 9.06, "B2GP-PLYP-D3(BJ)": 8.84, "CCSD(T)": 9.02}, {"member": "e⁻ + AlHBr → AlBr⁺ + H + 2 e⁻", "ωB97M-V": 10.45, "PBE0-D3(BJ)": 10.5, "r²SCAN-D4": 10.56, "B2GP-PLYP-D3(BJ)": 10.43, "CCSD(T)": 10.57}, {"member": "e⁻ + AlHBr2 → AlBr2⁺ + H + 2 e⁻", "ωB97M-V": 11.02, "PBE0-D3(BJ)": 10.93, "r²SCAN-D4": 10.99, "B2GP-PLYP-D3(BJ)": 10.92, "CCSD(T)": 11.07}], "agreement": {"margin": 0.05, "all methods": {"on_each_member's_sign": {"agree": 3, "disagree": 0}, "on_each_pair's_order": {"agree": 3, "disagree": 0}}, "PBE0-D3(BJ) against ωB97M-V": {"on_each_member's_sign": {"agree": 3, "disagree": 0}, "on_each_pair's_order": {"agree": 3, "disagree": 0}, "mean_difference": 0.0533, "mean_absolute_difference_as_percent_of_the_mean_size": 1.1, "mean_absolute_difference_in_changes_between_members_as_percent_of_their_mean_size": 12.9}, "r²SCAN-D4 against ωB97M-V": {"on_each_member's_sign": {"agree": 3, "disagree": 0}, "on_each_pair's_order": {"agree": 3, "disagree": 0}, "mean_difference": 0.123, "mean_absolute_difference_as_percent_of_the_mean_size": 1.4, "mean_absolute_difference_in_changes_between_members_as_percent_of_their_mean_size": 14.2}, "B2GP-PLYP-D3(BJ) against ωB97M-V": {"on_each_member's_sign": {"agree": 3, "disagree": 0}, "on_each_pair's_order": {"agree": 3, "disagree": 0}, "mean_difference": -0.0167, "mean_absolute_difference_as_percent_of_the_mean_size": 0.6, "mean_absolute_difference_in_changes_between_members_as_percent_of_their_mean_size": 7.6}, "CCSD(T) against ωB97M-V": {"on_each_member's_sign": {"agree": 3, "disagree": 0}, "on_each_pair's_order": {"agree": 3, "disagree": 0}, "mean_difference": 0.14, "mean_absolute_difference_as_percent_of_the_mean_size": 1.4, "mean_absolute_difference_in_changes_between_members_as_percent_of_their_mean_size": 8.9}}}, {"quantity": "the threshold at 0 K of dissociative attachment, with the electron on what remains, in eV", "methods_and_checks": ["A threshold is the least energy that an electron has to bring for the parts at rest, with no barrier or resonance calculated, and a negative one means that the step gives out energy. Single points in PySCF, in a triple-zeta basis with diffuse functions (quadruple zeta for CCSD(T)), on ωB97X-D3(BJ) structures, with a shared spin–orbit shift and, unless the value is vertical, zero-point energy. A member may never have been made. Each ion has the lowest form that any start reached. Other isomers weren't searched for, and may lie lower. Thresholds of attachment aren't checked against measurements."], "members": [{"member": "e⁻ + AlH → Al⁻ + H", "ωB97M-V": 2.8, "PBE0-D3(BJ)": 2.38, "r²SCAN-D4": 2.32, "B2GP-PLYP-D3(BJ)": 2.66, "CCSD(T)": 2.62}, {"member": "e⁻ + AlHBr → AlBr⁻ + H", "ωB97M-V": 1.22, "PBE0-D3(BJ)": 1.16, "r²SCAN-D4": 1.31, "B2GP-PLYP-D3(BJ)": 1.25, "CCSD(T)": 1.22}, {"member": "e⁻ + AlHBr2 → AlBr2⁻ + H", "ωB97M-V": 0.95, "PBE0-D3(BJ)": 0.9, "r²SCAN-D4": 1.07, "B2GP-PLYP-D3(BJ)": 0.99, "CCSD(T)": 1.02}], "agreement": {"margin": 0.05, "all methods": {"on_each_member's_sign": {"agree": 3, "disagree": 0}, "on_each_pair's_order": {"agree": 3, "disagree": 0}}, "PBE0-D3(BJ) against ωB97M-V": {"on_each_member's_sign": {"agree": 3, "disagree": 0}, "on_each_pair's_order": {"agree": 3, "disagree": 0}, "mean_difference": -0.177, "mean_absolute_difference_as_percent_of_the_mean_size": 10.7, "mean_absolute_difference_in_changes_between_members_as_percent_of_their_mean_size": 20.0}, "r²SCAN-D4 against ωB97M-V": {"on_each_member's_sign": {"agree": 3, "disagree": 0}, "on_each_pair's_order": {"agree": 3, "disagree": 0}, "mean_difference": -0.09, "mean_absolute_difference_as_percent_of_the_mean_size": 13.9, "mean_absolute_difference_in_changes_between_members_as_percent_of_their_mean_size": 32.4}, "B2GP-PLYP-D3(BJ) against ωB97M-V": {"on_each_member's_sign": {"agree": 3, "disagree": 0}, "on_each_pair's_order": {"agree": 3, "disagree": 0}, "mean_difference": -0.0233, "mean_absolute_difference_as_percent_of_the_mean_size": 4.2, "mean_absolute_difference_in_changes_between_members_as_percent_of_their_mean_size": 9.7}, "CCSD(T) against ωB97M-V": {"on_each_member's_sign": {"agree": 3, "disagree": 0}, "on_each_pair's_order": {"agree": 3, "disagree": 0}, "mean_difference": -0.0367, "mean_absolute_difference_as_percent_of_the_mean_size": 5.0, "mean_absolute_difference_in_changes_between_members_as_percent_of_their_mean_size": 13.5}}}]}